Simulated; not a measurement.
{"subject": "A step of wet etching: the Si–O bond of SiF₃–OSi(CH₃)₃, attacked in water by HF₂⁻, with 3 further water molecules", "context": "The cluster is a free molecule that stands for one site of a silylated oxide or low-k film, with no lattice to hold it. The etchant is met in buffered and dilute HF. Clusters and etchants are crossed systematically, so this needn't be a workable etch, and one step's rate isn't a film's etch rate.", "cluster_smiles": "C[Si](C)(C)[O:2][Si:1](F)(F)F", "etchant_smiles": "[F-:3].F", "numbered_atoms": "1 is the centre, 2 leaves it, and 3 or an atom like it attacks. Protons on N, O, S and halogens are free to move, so the names are of the starting forms.", "total_charge": -1, "method": {"search": "A learned potential (OrbMol-v2), with a correction for the solvent that we fitted to DFT, searched at random for the complexes, intermediates and saddles, with protons passing directly or by way of the other molecules. It kept only paths on which the named etchant breaks the named bond, though a water may bind the centre too, and which leave the cluster's other bonds whole. So an attack by another of the molecules, on another bond or on a capping group may be faster. Most of that search ran on a quicker network that we taught to copy the potential, which then refined the lowest. All structures are closed shells, so no path by way of radicals, or of the solid's own electrons and holes, was searched.", "structures_and_vibrations": "B3LYP-D4 in PySCF, in a C-PCM continuum of water with SMD's radii (but at least 2 Å for metals), then converged the lowest candidates, followed each saddle downhill to both its ends by relaxations in short steps, and gave the vibrations, by differences of its forces. Its basis is def2-SVP on H to F, and def2-TZVP on heavier atoms without the main groups' f functions, with diffuse functions on N, chalcogens and halogens. Every structure, vibration and energy here is from DFT or beyond. ", "energies": "Final energies are single points by PySCF, in the def2-TZVPD basis with density fitting, in SMD's continuum of water at 25 °C, with SMD18's radii for Br and I and at least 2 Å for each metal. Elements past Kr have def2's scalar-relativistic core potentials, and there is no other relativity, no spin–orbit coupling and no counterpoise correction. The second continuum is C-PCM, with 1.2 times the van der Waals radii (1.32 Å for H, and at least 2.4 Å for metals) and no surface tensions. The values in a vacuum are on the same structures. There most ions with two or more negative charges don't bind their last electrons, which only the basis holds in. CCSD(T) is a composite estimate of its basis limit in a vacuum, with ωB97M-V's solvation energy added: Hartree–Fock in quadruple zeta, MP2's correlation extrapolated from triple and quadruple zeta (both by PySCF), and Psi4's DLPNO-CCSD(T) less its local MP2 in triple zeta, with its normal cut-offs, but for a tight one on pairs and looser ones on triples. The bases are jun-cc-pV(n+d)Z for H, B to F and Al to Cl, cc-pwCVnZ for the d block, and aug-cc-pwCVnZ less its highest diffuse shell for the heavier p block, with core potentials from Cu on. The d block's outer cores and the heavier p block's d shells are correlated, and other cores are frozen. On 14 small reactions of ours, the local approximation was 0.014 eV (0.6% of their mean size) from canonical CCSD(T) on average, and at most 0.04 eV (3%), and bound every complex a little too weakly.", "charges_and_bond_orders": "Charges, Wiberg's bond orders (both in intrinsic atomic orbitals) and frontier levels are ωB97M-V's in SMD. Atoms are numbered by their lines in that point's own structure, and angles are in degrees.", "free_energies": "A free energy adds to each method's energy the zero-point and thermal terms of a rigid rotor and harmonic oscillator, with Grimme's free-rotor entropy for soft modes, at 1 mol/L. Each state is the lowest arrangement that was found for it, with no symmetry number or entropy of conformers, so values are for one bond. Changes of conformer and of hydrogen bonds, the moves of protons away from an intermediate's centre or within the reactants' and products' complexes, and a metal's uptake of water are all taken to be fast.", "barriers_and_rates": "The barrier is the largest rise in free energy along the path, from the separate reactants, their complex, or any intermediate that is reached before that rise's top. B3LYP-D4, with estimated thermal terms, judges which minima off the path are so reached. But where such a minimum seemed deep enough to raise the barrier, and its way in lay within about 30 kJ/mol of that top, ωB97M-V at 25 °C settles it for all methods. Every method's barrier is along the path that is lowest by ωB97M-V, which needn't be its own lowest. Rates are Eyring's, with no tunnelling or recrossing. The continuum is that of pure water at 25 °C at every temperature, which is a rough stand-in for a hot or concentrated bath, and its own entropy is counted in the energy. Bringing molecules together costs a gas's entropy here, so a barrier from the separate reactants probably grows too fast with temperature, by roughly 15 kJ/mol in 100 K, and these rates give no reliable activation energy."}, "known_errors": "These calculations missed their check against measurements, in every method. On 31 measured rates of molecules in water, ωB97M-V's barriers are 13 kJ/mol (17%) off on average, which is over a hundredfold in rate. It orders 49 of 53 clearly different pairs of molecules' rates rightly, but its differences are about as far off as the measured ones are large. Against 19 etch rates of Si, Ge and their compounds, each taken as one site's barrier, it's 27 kJ/mol (30%) off, and orders only 16 of 21 clear pairs rightly, so it doesn't predict selectivities. Its 22 activation energies are 30 kJ/mol (51%) too low on average. No molecule tested an oxidation, fluoride's attack on Si, or any bond of Si or Ge but Si–O, and nothing tested HfO₂, ZrO₂, a low-k film or any III–V compound but AlN. For Si–O bonds, ωB97M-V's barriers are 13 kJ/mol (19%) too high on average for four methylsiloxanes with H₃O⁺ and OH⁻, but 30 (30%) too low against six etch rates of silica. In our own tests, three new searches in place of the one, with an earlier and less thorough way of following them up, moved 102 barriers by 4 kJ/mol (6%) on average, 13 of them by over 10, and by at most 26. Converging and vibrating the structures again in a triple-zeta basis on every atom moved 21 smaller cases' barriers by 1.2 kJ/mol (1.4%) on average, and by at most 4. The forces leave out the grid's response. Adding it, on a finer grid, moved 34 structures' free energies by 0.3 kJ/mol on average (0.4% of a typical barrier), and by at most 3.", "separate_reactants": {"about": "The zero of every level is the cluster alone at 1 mol/L, and the etchant together with its waters at 1 mol/L, each in the continuum. The etchant's waters are arranged as in a further search, for forms with fewer hydrogen bonds, whose softer vibrations lower the free energy. ", "cluster": {"centre": "Si6", "centre's_charge": 2.14, "centre's_neighbours": [{"atoms": "Si6–O5", "group": "O(Si), which leaves", "length_ang": 1.567, "bond_order": 0.84, "charge": -1.01, "hydrogen_bonds_accepted": 0}, {"atoms": "Si6–F7", "group": "F", "length_ang": 1.59, "bond_order": 0.65, "charge": -0.57, "hydrogen_bonds_accepted": 0, "angle_from_the_leaving_atom": 113}, {"atoms": "Si6–F8", "group": "F", "length_ang": 1.588, "bond_order": 0.66, "charge": -0.57, "hydrogen_bonds_accepted": 0, "angle_from_the_leaving_atom": 112}, {"atoms": "Si6–F9", "group": "F", "length_ang": 1.59, "bond_order": 0.65, "charge": -0.57, "hydrogen_bonds_accepted": 0, "angle_from_the_leaving_atom": 113}], "highest_filled_eV": -10.622, "lowest_empty_eV": 0.702}, "etchant_with_its_waters": {"molecules": "HF₂⁻ + 3 H₂O", "highest_filled_eV": -11.33, "imaginary_modes_counted_as_real_per_cm": ["52i"]}}, "mechanism": "associative: the centre takes a new group, and the bond breaks afterwards", "lowest_path_found": [{"point": "the reactants' complex", "molecules": "Si₂C₃H₉OF₃ + HF₂⁻ + 3 H₂O", "free_energy_at_25_C_kJ_per_mol": {"ωB97M-V": 39.6, "PBE0-D3(BJ)": 40.4, "r²SCAN-D4": 32.8, "LC-ωPBE-D3(BJ)": 44.5, "ωB97M-V in C-PCM": 44.3}, "energy_without_thermal_terms_by_ωB97M-V_kJ_per_mol": -32.1, "centre": "Si6", "centre's_charge": 2.11, "centre's_neighbours": [{"atoms": "Si6–O5", "group": "O(Si), which leaves", "length_ang": 1.571, "bond_order": 0.83, "charge": -1.0, "hydrogen_bonds_accepted": 0}, {"atoms": "Si6–F7", "group": "F", "length_ang": 1.6, "bond_order": 0.64, "charge": -0.58, "hydrogen_bonds_accepted": 0, "angle_from_the_leaving_atom": 110}, {"atoms": "Si6–F8", "group": "F", "length_ang": 1.588, "bond_order": 0.65, "charge": -0.57, "hydrogen_bonds_accepted": 0, "angle_from_the_leaving_atom": 115}, {"atoms": "Si6–F9", "group": "F", "length_ang": 1.587, "bond_order": 0.66, "charge": -0.57, "hydrogen_bonds_accepted": 0, "angle_from_the_leaving_atom": 114}]}, {"point": "held point 1", "what": "No lower saddle was found for this part, in which Si6–F10 forms. In its place this is the structure relaxed with Si6–F10 held apart, from which DFT falls to the bonded side when it's let go.", "force_left_on_that_bond_eV_per_ang": 0.03, "free_energy_at_25_C_kJ_per_mol": {"ωB97M-V": 39.9, "PBE0-D3(BJ)": 40.6, "r²SCAN-D4": 34.2, "LC-ωPBE-D3(BJ)": 43.3, "ωB97M-V in C-PCM": 46.1}, "energy_without_thermal_terms_by_ωB97M-V_kJ_per_mol": -33.6, "centre": "Si6", "centre's_charge": 2.12, "centre's_neighbours": [{"atoms": "Si6–O5", "group": "O(Si), which leaves", "length_ang": 1.571, "bond_order": 0.84, "charge": -1.0, "hydrogen_bonds_accepted": 0}, {"atoms": "Si6–F7", "group": "F", "length_ang": 1.586, "bond_order": 0.66, "charge": -0.57, "hydrogen_bonds_accepted": 0, "angle_from_the_leaving_atom": 113}, {"atoms": "Si6–F8", "group": "F", "length_ang": 1.587, "bond_order": 0.66, "charge": -0.57, "hydrogen_bonds_accepted": 0, "angle_from_the_leaving_atom": 113}, {"atoms": "Si6–F9", "group": "F", "length_ang": 1.594, "bond_order": 0.65, "charge": -0.57, "hydrogen_bonds_accepted": 0, "angle_from_the_leaving_atom": 112}, {"atoms": "Si6–F10", "group": "F", "length_ang": 3.279, "bond_order": 0, "charge": -0.63, "hydrogen_bonds_accepted": 3, "angle_from_the_leaving_atom": 81}]}, {"point": "intermediate 1", "what": "an adduct", "molecules": "Si₂C₃H₉OF₄⁻ + HF + 3 H₂O", "free_energy_at_25_C_kJ_per_mol": {"ωB97M-V": -1.6, "PBE0-D3(BJ)": 2.2, "r²SCAN-D4": -5.1, "LC-ωPBE-D3(BJ)": 3.6, "ωB97M-V in C-PCM": -3.3}, "energy_without_thermal_terms_by_ωB97M-V_kJ_per_mol": -80.5, "centre": "Si6", "centre's_charge": 2.04, "centre's_neighbours": [{"atoms": "Si6–O5", "group": "O(Si), which leaves", "length_ang": 1.645, "bond_order": 0.69, "charge": -1.0, "hydrogen_bonds_accepted": 1}, {"atoms": "Si6–F7", "group": "F", "length_ang": 1.637, "bond_order": 0.6, "charge": -0.6, "hydrogen_bonds_accepted": 0, "angle_from_the_leaving_atom": 119}, {"atoms": "Si6–F8", "group": "F", "length_ang": 1.638, "bond_order": 0.6, "charge": -0.6, "hydrogen_bonds_accepted": 0, "angle_from_the_leaving_atom": 120}, {"atoms": "Si6–F9", "group": "F", "length_ang": 1.689, "bond_order": 0.52, "charge": -0.64, "hydrogen_bonds_accepted": 0, "angle_from_the_leaving_atom": 94}, {"atoms": "Si6–F11", "group": "F", "length_ang": 1.72, "bond_order": 0.49, "charge": -0.61, "hydrogen_bonds_accepted": 1, "angle_from_the_leaving_atom": 91}]}, {"point": "saddle 1", "what": "Between the two ends of its descents, Si6–F11 forms, H24 moves from F11 to O13, H26 moves from O12 to O5, H27 moves from O14 to O12 and H29 moves from O13 to O14.", "unstable_mode_per_cm": "52i", "that_mode_mostly_changes": ["Si6–F11"], "free_energy_at_25_C_kJ_per_mol": {"ωB97M-V": 24.2, "PBE0-D3(BJ)": 35.6, "r²SCAN-D4": 19.2, "LC-ωPBE-D3(BJ)": 34.9, "ωB97M-V in C-PCM": 26.6}, "energy_without_thermal_terms_by_ωB97M-V_kJ_per_mol": -61.2, "centre": "Si6", "centre's_charge": 2.01, "centre's_neighbours": [{"atoms": "Si6–O5", "group": "O(Si), which leaves", "length_ang": 1.693, "bond_order": 0.63, "charge": -0.99, "hydrogen_bonds_accepted": 1}, {"atoms": "Si6–F7", "group": "F", "length_ang": 1.65, "bond_order": 0.56, "charge": -0.62, "hydrogen_bonds_accepted": 0, "angle_from_the_leaving_atom": 101}, {"atoms": "Si6–F8", "group": "F", "length_ang": 1.68, "bond_order": 0.53, "charge": -0.63, "hydrogen_bonds_accepted": 0, "angle_from_the_leaving_atom": 91}, {"atoms": "Si6–F9", "group": "F", "length_ang": 1.676, "bond_order": 0.55, "charge": -0.63, "hydrogen_bonds_accepted": 0, "angle_from_the_leaving_atom": 161}, {"atoms": "Si6–F10", "group": "F", "length_ang": 1.68, "bond_order": 0.53, "charge": -0.63, "hydrogen_bonds_accepted": 0, "angle_from_the_leaving_atom": 89}, {"atoms": "Si6–F11", "group": "FH", "length_ang": 2.383, "bond_order": 0.14, "charge": -0.53, "hydrogen_bonds_accepted": 0, "angle_from_the_leaving_atom": 82}], "other_changing_bonds": [{"atoms": "F11–H24", "length_ang": 1.033, "bond_order": 0.53}, {"atoms": "O13–H24", "length_ang": 1.37, "bond_order": 0.29}]}, {"point": "intermediate 2", "what": "an adduct", "molecules": "Si₂C₃H₁₀OF₅⁻ + 3 H₂O", "free_energy_at_25_C_kJ_per_mol": {"ωB97M-V": -23.8, "PBE0-D3(BJ)": -9.5, "r²SCAN-D4": -25.3, "LC-ωPBE-D3(BJ)": -13.1, "ωB97M-V in C-PCM": -21.3}, "energy_without_thermal_terms_by_ωB97M-V_kJ_per_mol": -115.4, "centre": "Si6", "centre's_charge": 2.0, "centre's_neighbours": [{"atoms": "Si6–O5", "group": "OH(Si), which leaves", "length_ang": 1.881, "bond_order": 0.4, "charge": -0.82, "hydrogen_bonds_accepted": 0}, {"atoms": "Si6–F7", "group": "F", "length_ang": 1.691, "bond_order": 0.52, "charge": -0.65, "hydrogen_bonds_accepted": 0, "angle_from_the_leaving_atom": 89}, {"atoms": "Si6–F8", "group": "F", "length_ang": 1.684, "bond_order": 0.51, "charge": -0.64, "hydrogen_bonds_accepted": 0, "angle_from_the_leaving_atom": 88}, {"atoms": "Si6–F9", "group": "F", "length_ang": 1.695, "bond_order": 0.51, "charge": -0.64, "hydrogen_bonds_accepted": 0, "angle_from_the_leaving_atom": 87}, {"atoms": "Si6–F10", "group": "F", "length_ang": 1.684, "bond_order": 0.53, "charge": -0.64, "hydrogen_bonds_accepted": 0, "angle_from_the_leaving_atom": 179}, {"atoms": "Si6–F11", "group": "F", "length_ang": 1.719, "bond_order": 0.48, "charge": -0.62, "hydrogen_bonds_accepted": 1, "angle_from_the_leaving_atom": 88}]}, {"point": "saddle 2", "what": "Between the two ends of its descents, Si6–O5 breaks.", "unstable_mode_per_cm": "46i", "that_mode_mostly_changes": ["O5–Si6"], "free_energy_at_25_C_kJ_per_mol": {"ωB97M-V": 2.9, "PBE0-D3(BJ)": 12.3, "r²SCAN-D4": -0.9, "LC-ωPBE-D3(BJ)": 15.6, "ωB97M-V in C-PCM": 3.8}, "energy_without_thermal_terms_by_ωB97M-V_kJ_per_mol": -81.8, "centre": "Si6", "centre's_charge": 2.08, "centre's_neighbours": [{"atoms": "Si6–O5", "group": "OH(Si), which leaves", "length_ang": 3.137, "bond_order": 0.04, "charge": -0.87, "hydrogen_bonds_accepted": 1}, {"atoms": "Si6–F7", "group": "F", "length_ang": 1.639, "bond_order": 0.59, "charge": -0.61, "hydrogen_bonds_accepted": 0, "angle_from_the_leaving_atom": 71}, {"atoms": "Si6–F8", "group": "F", "length_ang": 1.669, "bond_order": 0.55, "charge": -0.63, "hydrogen_bonds_accepted": 0, "angle_from_the_leaving_atom": 84}, {"atoms": "Si6–F9", "group": "F", "length_ang": 1.694, "bond_order": 0.52, "charge": -0.61, "hydrogen_bonds_accepted": 1, "angle_from_the_leaving_atom": 88}, {"atoms": "Si6–F10", "group": "F", "length_ang": 1.638, "bond_order": 0.59, "charge": -0.6, "hydrogen_bonds_accepted": 0, "angle_from_the_leaving_atom": 70}, {"atoms": "Si6–F11", "group": "F", "length_ang": 1.626, "bond_order": 0.59, "charge": -0.61, "hydrogen_bonds_accepted": 0, "angle_from_the_leaving_atom": 179}]}, {"point": "the products' complex", "molecules": "SiH₂OF₅⁻ + SiC₃H₁₀O + 2 H₂O", "free_energy_at_25_C_kJ_per_mol": {"ωB97M-V": -19.8, "PBE0-D3(BJ)": -7.6, "r²SCAN-D4": -23.9, "LC-ωPBE-D3(BJ)": -8.3, "ωB97M-V in C-PCM": -19.2}, "energy_without_thermal_terms_by_ωB97M-V_kJ_per_mol": -114.1, "centre": "Si6", "centre's_charge": 2.01, "centre's_neighbours": [{"atoms": "Si6–O5", "group": "OH(Si), which leaves", "length_ang": 3.955, "bond_order": 0, "charge": -0.86, "hydrogen_bonds_accepted": 2}, {"atoms": "Si6–F7", "group": "F", "length_ang": 1.687, "bond_order": 0.51, "charge": -0.65, "hydrogen_bonds_accepted": 0}, {"atoms": "Si6–F8", "group": "F", "length_ang": 1.68, "bond_order": 0.53, "charge": -0.64, "hydrogen_bonds_accepted": 0}, {"atoms": "Si6–F9", "group": "F", "length_ang": 1.728, "bond_order": 0.47, "charge": -0.62, "hydrogen_bonds_accepted": 1}, {"atoms": "Si6–F10", "group": "F", "length_ang": 1.689, "bond_order": 0.52, "charge": -0.65, "hydrogen_bonds_accepted": 0}, {"atoms": "Si6–F11", "group": "F", "length_ang": 1.687, "bond_order": 0.51, "charge": -0.65, "hydrogen_bonds_accepted": 0}, {"atoms": "Si6–O14", "group": "OH₂", "length_ang": 1.889, "bond_order": 0.4, "charge": -0.71, "hydrogen_bonds_accepted": 0}]}], "barrier": {"at_25_C_kJ_per_mol": {"ωB97M-V": 39.9, "PBE0-D3(BJ)": 40.6, "r²SCAN-D4": 34.2, "LC-ωPBE-D3(BJ)": 44.5, "ωB97M-V in C-PCM": 46.1}, "range_over_the_methods_kJ_per_mol": 11.9, "that_range_as_percent_of_ωB97M-V's_barrier": 30, "by_ωB97M-V_it_runs": "from the separate reactants to held point 1", "its_parts_by_ωB97M-V_kJ_per_mol": {"energy_in_a_vacuum": -35.9, "the_continuum": 2.3, "zero_point_energy": 9.5, "thermal_enthalpy": -3.6, "minus_T_times_entropy": 67.6}, "the_same_rise_by_the_structures'_B3LYP-D4_kJ_per_mol": 40.4}, "rates": [{"celsius": 25, "barrier_by_ωB97M-V_kJ_per_mol": 39.9, "log10_of_the_rate_per_second_with_1_mol_per_L_of_etchant": {"ωB97M-V": 5.8, "PBE0-D3(BJ)": 5.7, "r²SCAN-D4": 6.8, "LC-ωPBE-D3(BJ)": 5.0, "ωB97M-V in C-PCM": 4.7}, "log10_of_the_dilute_rate_constant_from_the_separate_reactants_by_ωB97M-V_L_per_mol_s": 5.8}, {"celsius": 80, "barrier_by_ωB97M-V_kJ_per_mol": 52.2, "log10_of_the_rate_per_second_with_1_mol_per_L_of_etchant": {"ωB97M-V": 5.2, "PBE0-D3(BJ)": 5.0, "r²SCAN-D4": 6.0, "LC-ωPBE-D3(BJ)": 4.5, "ωB97M-V in C-PCM": 4.2}}], "another_path": {"mechanism": "associative: the centre takes a new group, and the bond breaks afterwards", "points": ["the reactants' complex", "held point 1", "intermediate 1", {"point": "saddle 3", "what": "Between the two ends of its descents, Si6–F10 forms and H25 moves from F10 to O13.", "unstable_mode_per_cm": "86i", "that_mode_mostly_changes": ["Si6–F10"], "free_energy_at_25_C_kJ_per_mol": {"ωB97M-V": 24.3, "PBE0-D3(BJ)": 36.5, "r²SCAN-D4": 17.5, "LC-ωPBE-D3(BJ)": 37.2, "ωB97M-V in C-PCM": 27.5}, "energy_without_thermal_terms_by_ωB97M-V_kJ_per_mol": -63.2, "centre": "Si6", "centre's_charge": 2.0, "centre's_neighbours": [{"atoms": "Si6–O5", "group": "O(Si), which leaves", "length_ang": 1.689, "bond_order": 0.64, "charge": -0.99, "hydrogen_bonds_accepted": 1}, {"atoms": "Si6–F7", "group": "F", "length_ang": 1.676, "bond_order": 0.53, "charge": -0.62, "hydrogen_bonds_accepted": 0, "angle_from_the_leaving_atom": 92}, {"atoms": "Si6–F8", "group": "F", "length_ang": 1.647, "bond_order": 0.56, "charge": -0.62, "hydrogen_bonds_accepted": 0, "angle_from_the_leaving_atom": 102}, {"atoms": "Si6–F9", "group": "F", "length_ang": 1.696, "bond_order": 0.51, "charge": -0.6, "hydrogen_bonds_accepted": 1, "angle_from_the_leaving_atom": 89}, {"atoms": "Si6–F10", "group": "FH", "length_ang": 2.425, "bond_order": 0.14, "charge": -0.56, "hydrogen_bonds_accepted": 0, "angle_from_the_leaving_atom": 82}, {"atoms": "Si6–F11", "group": "F", "length_ang": 1.673, "bond_order": 0.56, "charge": -0.62, "hydrogen_bonds_accepted": 0, "angle_from_the_leaving_atom": 160}], "other_changing_bonds": [{"atoms": "F10–H25", "length_ang": 1.057, "bond_order": 0.5}, {"atoms": "O13–H25", "length_ang": 1.328, "bond_order": 0.32}]}, {"point": "intermediate 3", "what": "an adduct", "molecules": "Si₂C₃H₉OF₅²⁻ + H₃O⁺ + 2 H₂O", "free_energy_at_25_C_kJ_per_mol": {"ωB97M-V": 9.9, "PBE0-D3(BJ)": 22.3, "r²SCAN-D4": 0.5, "LC-ωPBE-D3(BJ)": 21.0, "ωB97M-V in C-PCM": 19.2}, "energy_without_thermal_terms_by_ωB97M-V_kJ_per_mol": -87.1, "centre": "Si6", "centre's_charge": 1.97, "centre's_neighbours": [{"atoms": "Si6–O5", "group": "O(Si), which leaves", "length_ang": 1.746, "bond_order": 0.56, "charge": -0.99, "hydrogen_bonds_accepted": 1}, {"atoms": "Si6–F7", "group": "F", "length_ang": 1.701, "bond_order": 0.51, "charge": -0.66, "hydrogen_bonds_accepted": 0, "angle_from_the_leaving_atom": 93}, {"atoms": "Si6–F8", "group": "F", "length_ang": 1.712, "bond_order": 0.51, "charge": -0.66, "hydrogen_bonds_accepted": 0, "angle_from_the_leaving_atom": 176}, {"atoms": "Si6–F9", "group": "F", "length_ang": 1.732, "bond_order": 0.47, "charge": -0.62, "hydrogen_bonds_accepted": 1, "angle_from_the_leaving_atom": 89}, {"atoms": "Si6–F10", "group": "F", "length_ang": 1.699, "bond_order": 0.5, "charge": -0.65, "hydrogen_bonds_accepted": 0, "angle_from_the_leaving_atom": 93}, {"atoms": "Si6–F11", "group": "F", "length_ang": 1.774, "bond_order": 0.43, "charge": -0.6, "hydrogen_bonds_accepted": 1, "angle_from_the_leaving_atom": 90}], "imaginary_modes_counted_as_real_per_cm": ["18i"]}, {"point": "saddle 4", "what": "Between the two ends of its descents, H28 moves from O13 to O5 and H29 moves from O14 to O13.", "unstable_mode_per_cm": "606i", "that_mode_mostly_changes": ["O13–H29", "O14–H29"], "free_energy_at_25_C_kJ_per_mol": {"ωB97M-V": 7.6, "PBE0-D3(BJ)": 17.6, "r²SCAN-D4": -5.3, "LC-ωPBE-D3(BJ)": 16.6, "ωB97M-V in C-PCM": 14.4}, "energy_without_thermal_terms_by_ωB97M-V_kJ_per_mol": -81.9, "note": "By ωB97M-V, with the thermal terms, it lies under a neighbouring minimum, and so is no barrier from that side.", "centre": "Si6", "centre's_charge": 1.98, "centre's_neighbours": [{"atoms": "Si6–O5", "group": "O(Si), which leaves", "length_ang": 1.763, "bond_order": 0.53, "charge": -0.97, "hydrogen_bonds_accepted": 1}, {"atoms": "Si6–F7", "group": "F", "length_ang": 1.701, "bond_order": 0.51, "charge": -0.66, "hydrogen_bonds_accepted": 0, "angle_from_the_leaving_atom": 92}, {"atoms": "Si6–F8", "group": "F", "length_ang": 1.711, "bond_order": 0.51, "charge": -0.66, "hydrogen_bonds_accepted": 0, "angle_from_the_leaving_atom": 177}, {"atoms": "Si6–F9", "group": "F", "length_ang": 1.732, "bond_order": 0.47, "charge": -0.62, "hydrogen_bonds_accepted": 1, "angle_from_the_leaving_atom": 89}, {"atoms": "Si6–F10", "group": "F", "length_ang": 1.698, "bond_order": 0.5, "charge": -0.65, "hydrogen_bonds_accepted": 0, "angle_from_the_leaving_atom": 92}, {"atoms": "Si6–F11", "group": "F", "length_ang": 1.754, "bond_order": 0.45, "charge": -0.62, "hydrogen_bonds_accepted": 1, "angle_from_the_leaving_atom": 90}], "other_changing_bonds": [{"atoms": "O5–H28", "length_ang": 1.521, "bond_order": 0.18}, {"atoms": "O13–H28", "length_ang": 1.036, "bond_order": 0.65}, {"atoms": "O13–H29", "length_ang": 1.213, "bond_order": 0.42}, {"atoms": "O14–H29", "length_ang": 1.209, "bond_order": 0.42}]}, "intermediate 2", "saddle 2", "the products' complex"], "barrier_at_25_C_kJ_per_mol": {"ωB97M-V": 39.9, "PBE0-D3(BJ)": 40.6, "r²SCAN-D4": 34.2, "LC-ωPBE-D3(BJ)": 44.5, "ωB97M-V in C-PCM": 46.1}}, "other_minima": [{"point": "intermediate 4", "what": "an adduct", "molecules": "Si₂C₃H₁₂O₂F₄ + F⁻ + 2 H₂O", "free_energy_at_25_C_kJ_per_mol": {"ωB97M-V": 5.7, "PBE0-D3(BJ)": 14.7, "r²SCAN-D4": -1.7, "LC-ωPBE-D3(BJ)": 10.3, "ωB97M-V in C-PCM": 5.8}, "energy_without_thermal_terms_by_ωB97M-V_kJ_per_mol": -80.5, "centre": "Si6", "centre's_charge": 1.99, "centre's_neighbours": [{"atoms": "Si6–O5", "group": "OH(Si), which leaves", "length_ang": 1.878, "bond_order": 0.4, "charge": -0.82, "hydrogen_bonds_accepted": 0}, {"atoms": "Si6–F7", "group": "F", "length_ang": 1.683, "bond_order": 0.53, "charge": -0.64, "hydrogen_bonds_accepted": 0, "angle_from_the_leaving_atom": 179}, {"atoms": "Si6–F8", "group": "F", "length_ang": 1.685, "bond_order": 0.53, "charge": -0.64, "hydrogen_bonds_accepted": 0, "angle_from_the_leaving_atom": 89}, {"atoms": "Si6–F9", "group": "F", "length_ang": 1.684, "bond_order": 0.51, "charge": -0.63, "hydrogen_bonds_accepted": 0, "angle_from_the_leaving_atom": 88}, {"atoms": "Si6–F10", "group": "F", "length_ang": 1.68, "bond_order": 0.52, "charge": -0.64, "hydrogen_bonds_accepted": 0, "angle_from_the_leaving_atom": 87}, {"atoms": "Si6–O14", "group": "OH₂", "length_ang": 1.823, "bond_order": 0.46, "charge": -0.76, "hydrogen_bonds_accepted": 0, "angle_from_the_leaving_atom": 89}]}], "net_reaction": {"about": "That bond's reaction with the neutral reagent, between separate molecules in the continuum with no explicit water, each at 1 mol/L but for water, which is pure. Against eight measured equilibria, ωB97M-V's net reactions are 28 kJ/mol (109%) too favourable for the four in which HF replaces a borate's OH, and 6 (47%) off on average for the rest. Against the NBS tables (Wagman et al., J. Phys. Chem. Ref. Data 11, Suppl. 2, 1982), ωB97M-V in SMD hydrates a lone HF 14 kJ/mol (43%) too weakly, and a water 4 kJ/mol (16%) too strongly, which by itself makes the side with HF too high.", "smiles": "C[Si](C)(C)O[Si](F)(F)F + F >> C[Si](C)(C)O + F[Si](F)(F)F", "free_energy_at_25_C_kJ_per_mol": {"ωB97M-V": 0.4, "PBE0-D3(BJ)": 2.4, "r²SCAN-D4": -3.7, "LC-ωPBE-D3(BJ)": 5.7, "CCSD(T)": -1.7, "ωB97M-V in C-PCM": 2.8}, "energy_without_thermal_terms_by_ωB97M-V_kJ_per_mol": 8.8}, "other_saddles_or_held_points": {"about": "These are the structures' own B3LYP-D4 energies, with no thermal terms, above the reactants' complex. None is on the paths above.", "list": [{"between": ["an adduct", "an adduct"], "is_a_saddle": true, "energy_kJ_per_mol": -28.7, "changing_bonds_ang": ["O–H 1.22", "F–H 1.35", "O–H 1.21", "O–H 1.07"]}, {"between": ["intermediate 4", "an adduct"], "is_a_saddle": true, "energy_kJ_per_mol": -25.4, "changing_bonds_ang": ["F–H 1.31", "O–H 1.17", "O–H 1.08", "O–H 1.25"]}, {"between": ["intermediate 1", "an adduct"], "is_a_saddle": true, "energy_kJ_per_mol": -18.5, "changing_bonds_ang": ["Si–O 2.84", "F–H 1.05", "O–H 1.34"]}, {"between": ["the products' complex", "intermediate 4"], "is_a_saddle": true, "energy_kJ_per_mol": -11.9, "changing_bonds_ang": ["O–Si 2.83", "F–H 1.04", "O–H 1.34"]}, {"between": ["an adduct", "an adduct"], "is_a_saddle": true, "energy_kJ_per_mol": -9.6, "changing_bonds_ang": ["F–H 1.15", "F–H 1.14", "O–H 1.17", "O–H 1.24"]}, {"between": ["the products' complex", "an adduct"], "is_a_saddle": true, "energy_kJ_per_mol": -8.8, "changing_bonds_ang": ["O–Si 2.81", "F–H 1.06", "O–H 1.31"]}, {"between": ["the reactants' complex", "an adduct"], "is_a_saddle": false, "energy_kJ_per_mol": 7.2, "changing_bonds_ang": ["Si–O 3.37"]}, {"between": ["an adduct", "an adduct"], "is_a_saddle": true, "energy_kJ_per_mol": 13.8, "changing_bonds_ang": ["Si–F 2.25", "F–H 1.11", "F–H 1.07", "O–H 1.24", "O–H 1.30"]}, {"between": ["an adduct", "an adduct"], "is_a_saddle": true, "energy_kJ_per_mol": 13.8, "changing_bonds_ang": ["Si–F 2.33", "F–H 1.48", "F–H 1.07", "O–H 1.30", "O–H 1.02"]}]}, "starts_in_the_search": 9392, "doubts": ["Some of these results are doubtful; see the notes after them."], "series": ["SiF₃ bound to another Si through O, in which what changes is the group that leaves", "SiF₃–OSi(CH₃)₃ with each etchant"], "structures_ang": {"the separate cluster": ["C 1.600 0.469 -0.942", "Si 0.142 -0.435 -0.227", "C 0.610 -1.481 1.236", "C -0.806 -1.387 -1.507", "O -0.926 0.749 0.353", "Si -1.264 2.105 1.062", "F -1.073 2.047 2.640", "F -2.774 2.532 0.816", "F -0.369 3.318 0.557", "H 1.290 1.130 -1.768", "H 2.099 1.084 -0.174", "H 2.338 -0.249 -1.336", "H 1.304 -2.281 0.927", "H -0.279 -1.954 1.684", "H 1.109 -0.876 2.010", "H -1.126 -0.730 -2.333", "H -1.702 -1.856 -1.069", "H -0.175 -2.185 -1.931"], "the reactants' complex": ["C -0.381 -0.834 3.178", "Si -0.057 -0.753 1.348", "C 1.380 -1.821 0.851", "C -1.583 -1.106 0.351", "O 0.386 0.840 0.993", "Si 0.661 2.322 1.435", "F 0.929 2.392 3.011", "F -0.551 3.325 1.220", "F 1.970 2.957 0.800", "F 0.237 2.567 -1.387", "F -1.954 1.988 -1.696", "O -2.017 -0.107 -3.468", "O 1.928 0.630 -1.953", "O 0.395 -1.435 -2.900", "H -0.702 -1.850 3.463", "H -1.178 -0.130 3.471", "H 0.526 -0.589 3.754", "H 2.291 -1.536 1.403", "H 1.587 -1.735 -0.227", "H 1.162 -2.879 1.074", "H -1.384 -0.998 -0.726", "H -2.400 -0.419 0.623", "H -1.927 -2.138 0.535", "H -0.903 2.268 -1.540", "H -2.015 0.640 -2.832", "H -1.182 -0.591 -3.276", "H 1.299 1.362 -1.721", "H 2.295 0.342 -1.104", "H 0.962 -0.706 -2.540", "H 0.225 -2.008 -2.137"], "held point 1": ["C 2.080 0.671 -1.336", "Si 0.974 1.441 -0.058", "C 0.722 3.258 -0.362", "C 1.537 1.100 1.678", "O -0.542 0.697 -0.228", "Si -2.085 0.836 -0.491", "F -2.579 0.012 -1.754", "F -2.972 0.388 0.746", "F -2.510 2.343 -0.786", "F -1.961 -2.402 0.013", "F -4.260 -2.606 -0.328", "O 1.635 -2.697 0.699", "O -0.625 -1.861 2.211", "O 0.069 -2.416 -1.657", "H 3.079 1.137 -1.303", "H 1.669 0.814 -2.348", "H 2.201 -0.409 -1.158", "H 0.017 3.691 0.366", "H 1.682 3.792 -0.265", "H 0.331 3.444 -1.376", "H 0.808 1.485 2.410", "H 1.664 0.019 1.848", "H 2.505 1.593 1.866", "H -3.252 -2.506 -0.181", "H 0.933 -2.399 1.319", "H 1.201 -2.615 -0.178", "H -0.581 -0.897 2.296", "H -1.191 -2.022 1.413", "H 0.192 -1.508 -1.968", "H -0.742 -2.383 -1.088"], "intermediate 1": ["C -2.392 1.706 -0.579", "Si -1.358 0.364 0.198", "C -0.426 1.028 1.670", "C -2.386 -1.111 0.691", "O -0.184 -0.118 -0.907", "Si -0.093 -1.135 -2.197", "F 0.245 -0.527 -3.679", "F -0.250 -2.751 -1.985", "F -1.742 -1.041 -2.554", "F 1.000 -2.757 1.985", "F 1.600 -1.328 -1.962", "O 3.151 0.867 1.252", "O 1.891 1.769 -1.000", "O 2.623 -1.692 0.527", "H -2.947 1.329 -1.452", "H -1.756 2.544 -0.909", "H -3.121 2.100 0.149", "H 0.240 0.261 2.096", "H 0.186 1.902 1.397", "H -1.133 1.341 2.456", "H -1.750 -1.922 1.082", "H -3.095 -0.824 1.486", "H -2.966 -1.504 -0.158", "H 2.255 -1.580 -0.377", "H 2.829 -0.770 0.838", "H 2.593 1.098 2.010", "H 2.710 1.295 0.475", "H 1.463 2.635 -0.927", "H 1.662 -2.299 1.373", "H 1.153 1.120 -0.999"], "saddle 1": ["C 0.238 -1.124 -1.922", "Si -0.866 0.111 -1.055", "C -0.403 1.832 -1.618", "C -2.655 -0.247 -1.461", "O -0.605 -0.109 0.577", "Si -1.248 0.558 1.995", "F -2.566 -0.404 2.236", "F -2.035 1.759 1.121", "F -1.428 1.536 3.345", "F -0.163 -0.355 2.895", "F 0.627 2.015 1.786", "O 0.683 -2.466 1.084", "O 2.582 1.244 0.625", "O 3.138 -1.333 0.917", "H 1.295 -0.973 -1.647", "H -0.035 -2.162 -1.674", "H 0.152 -1.004 -3.015", "H -1.014 2.600 -1.123", "H -0.562 1.915 -2.707", "H 0.657 2.053 -1.419", "H -2.943 -1.251 -1.109", "H -3.329 0.486 -0.991", "H -2.819 -0.210 -2.552", "H 1.444 1.649 1.271", "H 0.539 -2.659 2.023", "H 0.187 -1.621 0.932", "H 2.271 -1.818 0.963", "H 2.495 1.407 -0.328", "H 2.777 0.263 0.716", "H 3.588 -1.691 0.137"], "intermediate 2": ["C -1.413 -0.124 1.898", "Si 0.193 -0.776 1.214", "C -0.068 -2.401 0.352", "C 1.488 -0.870 2.545", "O 0.670 0.406 0.061", "Si 2.161 0.540 -1.078", "F 2.986 1.353 0.154", "F 2.670 -0.946 -0.470", "F 1.508 2.007 -1.622", "F 3.476 0.654 -2.124", "F 1.243 -0.281 -2.278", "O -0.764 2.551 -0.017", "O -2.855 1.504 -1.358", "O -1.429 -0.431 -2.640", "H -1.276 0.845 2.403", "H -2.168 0.002 1.106", "H -1.812 -0.838 2.637", "H -0.407 -3.151 1.085", "H -0.843 -2.314 -0.426", "H 0.859 -2.766 -0.114", "H 2.441 -1.259 2.160", "H 1.141 -1.539 3.351", "H 1.668 0.124 2.984", "H -0.229 3.030 -0.670", "H 0.094 1.250 0.049", "H -1.573 2.256 -0.515", "H -3.241 2.069 -2.044", "H -2.365 0.795 -1.849", "H -0.465 -0.376 -2.458", "H -1.689 -1.315 -2.338"], "saddle 2": ["C -1.317 1.138 2.147", "Si -1.039 1.273 0.306", "C -2.681 1.370 -0.582", "C 0.044 2.724 -0.131", "O -0.207 -0.076 -0.241", "Si 2.515 -0.751 1.166", "F 2.815 0.027 -0.245", "F 2.304 0.728 1.910", "F 2.532 -2.207 0.301", "F 1.265 -1.348 2.040", "F 3.917 -1.076 1.921", "O 0.943 -3.060 -1.824", "O 0.552 -0.478 -2.808", "O -1.207 -2.610 -0.146", "H -1.872 0.217 2.392", "H -0.363 1.120 2.695", "H -1.908 1.995 2.512", "H -3.248 2.261 -0.263", "H -3.299 0.482 -0.367", "H -2.538 1.429 -1.674", "H -0.441 3.671 0.160", "H 0.232 2.760 -1.217", "H 1.014 2.662 0.385", "H -1.045 -3.071 0.691", "H 1.397 -0.034 -2.975", "H 1.590 -2.849 -1.123", "H -0.481 -2.911 -0.748", "H 0.304 -0.221 -1.883", "H -0.617 -0.965 -0.098", "H 0.839 -2.202 -2.300"], "the products' complex": ["C -3.004 -0.342 -0.408", "Si -1.632 -0.908 0.721", "C -1.236 -2.708 0.436", "C -2.011 -0.551 2.508", "O -0.252 0.004 0.390", "Si 2.550 0.701 -2.312", "F 3.379 -0.558 -1.554", "F 2.564 -0.056 -3.812", "F 1.058 -0.076 -1.918", "F 4.007 1.496 -2.624", "F 1.678 2.031 -2.877", "O 2.251 -0.052 1.498", "O 0.228 2.700 0.139", "O 2.506 1.544 -0.621", "H -2.733 -0.498 -1.465", "H -3.931 -0.906 -0.208", "H -3.218 0.730 -0.263", "H -0.941 -2.884 -0.612", "H -0.410 -3.041 1.086", "H -2.115 -3.339 0.650", "H -2.201 0.524 2.663", "H -1.171 -0.849 3.156", "H -2.907 -1.105 2.833", "H -0.142 1.801 0.310", "H 2.309 0.447 2.327", "H 2.560 0.926 0.166", "H 0.169 -0.094 -0.496", "H -0.330 3.074 -0.560", "H 1.287 -0.106 1.293", "H 1.688 2.094 -0.445"], "saddle 3": ["C -1.588 1.975 1.137", "Si -0.347 1.795 -0.247", "C 1.263 2.593 0.271", "C -0.957 2.607 -1.815", "O -0.002 0.185 -0.529", "Si -0.853 -1.072 -1.269", "F -2.319 -0.290 -1.041", "F -0.672 -0.713 -2.866", "F 0.533 -2.039 -1.139", "F -1.231 -1.724 1.036", "F -1.713 -2.495 -1.448", "O 1.211 -4.362 0.122", "O 0.785 -2.483 2.057", "O 2.271 -0.645 0.806", "H -1.711 3.039 1.400", "H -1.244 1.443 2.040", "H -2.573 1.573 0.857", "H 1.124 3.683 0.371", "H 1.613 2.212 1.244", "H 2.058 2.421 -0.473", "H -1.117 3.686 -1.646", "H -1.907 2.170 -2.158", "H -0.217 2.500 -2.625", "H 0.538 -5.056 0.047", "H -0.349 -2.060 1.513", "H 0.907 -3.646 -0.475", "H 1.501 -0.325 0.273", "H 0.990 -3.293 1.523", "H 1.436 -1.805 1.721", "H 2.570 0.124 1.313"], "intermediate 3": ["C -2.756 0.538 -0.174", "Si -1.279 0.916 0.914", "C -1.436 -0.078 2.496", "C -1.248 2.733 1.356", "O 0.130 0.428 0.190", "Si 1.050 1.049 -1.158", "F 1.700 2.323 -0.238", "F 1.977 1.550 -2.507", "F 2.372 0.029 -0.698", "F -0.236 2.022 -1.694", "F 0.432 -0.265 -2.178", "O 3.455 -2.077 -1.945", "O 0.790 -2.076 0.810", "O 0.970 -2.668 -1.620", "H -2.766 -0.528 -0.460", "H -3.696 0.750 0.364", "H -2.746 1.139 -1.095", "H -2.310 0.264 3.075", "H -1.571 -1.154 2.293", "H -0.542 0.039 3.132", "H -1.181 3.368 0.460", "H -2.169 3.004 1.901", "H -0.390 2.967 2.008", "H 1.977 -2.633 -1.785", "H 0.552 -1.112 0.645", "H 4.103 -2.521 -1.375", "H 0.666 -1.756 -1.941", "H 0.041 -2.456 1.295", "H 0.870 -2.564 -0.579", "H 3.241 -1.228 -1.492"], "saddle 4": ["C -2.835 0.553 -0.136", "Si -1.333 0.884 0.928", "C -1.464 -0.140 2.492", "C -1.254 2.690 1.403", "O 0.054 0.379 0.160", "Si 0.976 1.044 -1.189", "F 1.587 2.312 -0.234", "F 1.902 1.597 -2.516", "F 2.315 0.049 -0.724", "F -0.331 2.001 -1.700", "F 0.401 -0.255 -2.217", "O 3.511 -2.043 -1.906", "O 0.594 -2.066 0.659", "O 0.953 -2.726 -1.635", "H -2.866 -0.504 -0.450", "H -3.760 0.764 0.427", "H -2.836 1.178 -1.042", "H -2.325 0.198 3.094", "H -1.607 -1.210 2.271", "H -0.558 -0.039 3.112", "H -1.196 3.343 0.520", "H -2.157 2.962 1.975", "H -0.378 2.894 2.040", "H 1.943 -2.695 -1.771", "H 1.411 -2.134 1.179", "H 4.166 -2.429 -1.304", "H 0.657 -1.854 -2.015", "H 0.414 -1.056 0.511", "H 0.800 -2.485 -0.460", "H 3.217 -1.209 -1.473"], "intermediate 4": ["C 1.084 2.078 0.480", "Si 1.256 0.240 0.687", "C 1.879 -0.244 2.370", "C 2.331 -0.479 -0.653", "O -0.284 -0.486 0.438", "Si -1.953 -0.223 1.257", "F -3.449 0.032 1.983", "F -1.668 -1.599 2.187", "F -1.170 0.769 2.370", "F -2.617 -1.132 0.010", "F -1.761 1.295 -2.106", "O -0.311 -2.326 -1.365", "O -0.449 -0.566 -3.388", "O -2.197 1.244 0.203", "H 0.421 2.517 1.240", "H 0.685 2.324 -0.517", "H 2.076 2.550 0.575", "H 1.255 0.178 3.171", "H 2.911 0.123 2.504", "H 1.893 -1.341 2.479", "H 2.430 -1.571 -0.555", "H 3.340 -0.039 -0.582", "H 1.931 -0.254 -1.654", "H -0.302 -1.234 -0.262", "H -0.374 -1.760 -2.183", "H -0.961 0.153 -2.929", "H -1.967 1.247 -0.919", "H -0.990 -0.821 -4.150", "H -1.187 -2.734 -1.279", "H -1.851 2.062 0.590"]}, "notes_on_the_results": {"doubts": ["The highest point of the climb is held point 1, and no saddle, so the barrier is only a rough one."]}, "run_times": ["search by a learned potential (OrbMol-v2) plus a model of solvation (30 atoms): 565 s on 32 vCPUs (AMD EPYC).", "convergence of saddles, with the descents to their ends, by B3LYP-D4 in C-PCM water, in PySCF, 14 runs (30 atoms): 409 to 942 s each on 16 vCPUs (AMD EPYC, Intel Xeon).", "relaxation of the lowest candidates by B3LYP-D4 in C-PCM water, in PySCF, 8 runs (30 atoms): 354 to 721 s each on 16 vCPUs (AMD EPYC, Intel Xeon).", "vibrations by B3LYP-D4 in C-PCM water, in PySCF, 11 runs (30 atoms): 555 to 1,070 s each on 32 vCPUs (AMD EPYC, Intel Xeon).", "def2-TZVPD single points in PySCF, in four functionals in SMD water, and in ωB97M-V also in C-PCM and a vacuum, 17 runs (30 atoms): 605 to 945 s each on 8 vCPUs (AMD EPYC, Intel Xeon).", "search by a learned potential (OrbMol-v2) plus a model of solvation, 3 runs (12 to 18 atoms): 20 to 333 s each on 16 vCPUs (AMD EPYC, Intel Xeon).", "relaxation of the lowest candidates by B3LYP-D4 in C-PCM water, in PySCF (18 atoms): 518 s on 8 vCPUs (AMD EPYC).", "vibrations by B3LYP-D4 in C-PCM water, in PySCF (18 atoms): 258 s on 16 vCPUs (AMD EPYC).", "relaxation of the lowest candidates by B3LYP-D4 in C-PCM water, in PySCF, 4 runs (2 to 15 atoms): 12 to 105 s each on 4 vCPUs (AMD EPYC, Intel Xeon).", "vibrations by B3LYP-D4 in C-PCM water, in PySCF, 4 runs (2 to 15 atoms): 7 to 264 s each on 4 vCPUs (AMD EPYC).", "search by a learned potential (OrbMol-v2) plus a model of solvation, 2 runs (2 to 5 atoms): 11 to 22 s each on 4 vCPUs (AMD EPYC, Intel Xeon).", "def2-TZVPD single points in PySCF, in four functionals in SMD water, and in ωB97M-V also in C-PCM and a vacuum, 5 runs (2 to 18 atoms): 11 to 209 s each on 4 vCPUs (AMD EPYC, Intel Xeon)."]}